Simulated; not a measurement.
{"formula": "CaPdF4", "space_group": "I4/mcm", "property": "Seebeck coefficient against doping and temperature", "of": {"carriers": "holes"}, "method": {"name": "Boltzmann equation at a constant relaxation time, on r²SCAN's bands with spin–orbit coupling", "program": "The DFT code and BoltzTraP2 26.3.1"}, "notes": ["BoltzTraP2 interpolated the bands from 76 k-points that symmetry leaves distinct, and misses further points near the edges by about 1 meV.", "Each mass is that of one parabolic band with as many holes and the same conductivity or Seebeck coefficient. Those are of the holes alone, and count the undoped crystal's own among them.", "The values without an axis are for grains of all orientations side by side.", "While one sign of carrier conducts, the coefficient depends on how the relaxation time changes with energy, and not on its length. The second set of values has scattering in proportion to the density of states, which in doped crystals missed measurements by more, nearly always falling short, and sometimes had the wrong sign.", "Doping only moves the Fermi level in the static crystal's bands, which is crude at 10²¹ per cm³. Phonon drag and polarons are left out, and whether the crystal can be so doped or so heated isn't calculated.", "The remaining notes are on the crystal's structure and ground state.", "In our tests on compounds of Rh, Ir, Pd, Pt or Au with oxygen or a halogen, the gap in r²SCAN was typically 30 to 50% narrower than HSE06's, which may itself be too wide."], "caution": "Some of these results are doubtful; see the notes after them.", "structure": {"cell": {"a": 5.529, "c": 10.53}, "sites": [["Ca", "4a", 0, 0, 0.25], ["Pd", "4d", 0, 0.5, 0], ["F", "16l", 0.1766, 0.6766, 0.136]], "relaxed_in": "r²SCAN", "starting_structure": "a calculated one from the Materials Project"}, "values": {"net_doping_per_cm3": [1e+18, 1e+19, 1e+20, 1e+21], "seebeck_coefficient_microvolt_per_K": {"300 K": [811, 612, 414, 219], "600 K": [851, 653, 454, 254], "900 K": [-178, 636, 464, 263]}, "seebeck_coefficient_with_scattering_by_density_of_states_microvolt_per_K": {"300 K": [743, 544, 346, 154], "600 K": [817, 619, 420, 222], "900 K": [-713, 518, 443, 244]}, "seebeck_coefficient_by_axis_microvolt_per_K": {"a": {"300 K": [803, 605, 407, 211], "600 K": [846, 647, 449, 248], "900 K": [-162, 633, 460, 260]}, "c": {"300 K": [817, 618, 420, 224], "600 K": [855, 656, 458, 257], "900 K": [-188, 638, 466, 266]}}, "conductivity_over_relaxation_time_1e18_per_ohm_m_s": {"300 K": [0.0017, 0.017, 0.17, 1.5], "600 K": [0.00081, 0.0081, 0.08, 0.76], "900 K": [0.0013, 0.0053, 0.052, 0.5]}, "conductivity_over_relaxation_time_by_axis_1e18_per_ohm_m_s": {"a": {"300 K": [0.0011, 0.011, 0.11, 0.97], "600 K": [0.00049, 0.0049, 0.049, 0.46], "900 K": [0.00074, 0.0032, 0.031, 0.29]}, "c": {"300 K": [0.0029, 0.029, 0.29, 2.7], "600 K": [0.0014, 0.014, 0.14, 1.4], "900 K": [0.0023, 0.0096, 0.094, 0.9]}}, "undoped_seebeck_coefficient_microvolt_per_K": {"900 K": -792}, "undoped_seebeck_coefficient_with_scattering_by_density_of_states_microvolt_per_K": {"900 K": -828}, "undoped_seebeck_coefficient_by_axis_microvolt_per_K": {"a": {"900 K": -788}, "c": {"900 K": -795}}, "undoped_conductivity_over_relaxation_time_1e18_per_ohm_m_s": {"900 K": 0.0026}, "undoped_conductivity_over_relaxation_time_by_axis_1e18_per_ohm_m_s": {"a": {"900 K": 0.0015}, "c": {"900 K": 0.0049}}, "undoped_carriers_of_each_sign_per_cm3": {"900 K": 3.1e+17}, "fermi_level_below_the_valence_band_top_eV": {"300 K": [-0.19, -0.13, -0.07, -0.01], "600 K": [-0.45, -0.33, -0.21, -0.09], "900 K": [-0.7, -0.53, -0.35, -0.17]}, "conductivity_mass_in_electron_masses": {"300 K": [16, 17, 17, 18], "600 K": [35, 35, 35, 37], "900 K": [54, 54, 54, 57]}, "seebeck_mass_in_electron_masses": {"300 K": [12, 12, 12, 11], "600 K": [8.0, 8.0, 7.9, 7.5], "900 K": [5.8, 5.8, 5.7, 5.4]}, "highest_power_factor_over_relaxation_time_1e10_W_per_m_K2_s": {"300 K": 7.3, "600 K": 4.9, "900 K": 3.4}, "doping_at_that_power_factor_per_cm3": {"300 K": 1e+21, "600 K": 1e+21, "900 K": 1e+21}, "seebeck_coefficient_at_that_power_factor_microvolt_per_K": {"300 K": 219, "600 K": 254, "900 K": 263}, "gap_of_these_bands_eV": 1.45}, "ground_state": {"method": "r²SCAN", "program": "dft", "energy_above_hull_meV_per_atom": 8, "magnetic_order": "none"}, "notes_on_the_results": {"notes": ["The undoped crystal's own electrons and holes change the coefficient by 10 μV/K or more up to 10¹⁹ per cm³ at 900 K, and the second set's often at heavier doping and lower temperature too. Those values, of which some even have their sign reversed, hang on the gap, and on giving electrons and holes the same relaxation time. r²SCAN usually makes a gap too narrow. HSE06 gives these bands a gap of 3.42 eV.", "The holes are so heavy that they may hop rather than move in bands, which the calculation assumes.", "The bands have a gap of 1.45 eV, against a gap of 1.48 eV without spin–orbit coupling.", "Within 0.3 eV of their top, the valence bands have maxima at the zone-boundary point k = (0.5, 0.5, 0) (2 valleys), at the zone-boundary point k = (0, 0, 1) (one valley, 0.03 eV lower) and at the zone-boundary point k = (0, 0, 1) (one valley, 0.05 eV lower). Here k is in the reciprocal axes of the conventional cell. Valleys with a barrier of under 15 meV between them count as one.", "The undoped values hang on the gap, and the coefficient above all on the assumption that electrons and holes have the same relaxation time. At 300 and 600 K the gap is too wide for the sums to give them.", "The highest power factor is sought among the dopings of 10¹⁷ to 10²¹ per cm³ that give the coefficient the carriers' own sign, and leave the Fermi level within 0.5 eV of the gap. At 300, 600 and 900 K it is still rising at one of those limits.", "The remaining notes are on the crystal's structure and ground state.", "Learned potentials relaxed some other structures of this formula and put them higher, and DFT didn't calculate them, so one may still be lower."], "on_the_method": {"known_error": "In our only tests with gaps over 1 eV in r²SCAN, on three oxides and TiCoSb, whose gaps reach 2.2 eV, it fell short of all 14 measured coefficients, typically by a third."}}, "run_times": {"this_property": ["r²SCAN+SOC single point with band energies, 2 runs (12 atoms, 75 k-points): 11 s (bands at 30 k-points) and 16 s (bands at 74 k-points) on 16 vCPUs (AMD EPYC).", "BoltzTraP2, band interpolation and Boltzmann transport (12 atoms, 10 bands, 76 irreducible k-points): 5 s on 4 vCPUs (Intel Xeon).", "BoltzTraP2, band interpolation and search for valleys (12 atoms, 10 bands, 76 irreducible k-points): 2 s on 4 vCPUs (Intel Xeon).", "Together these used 7.7 vCPU-minutes."]}}